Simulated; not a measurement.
{"formula": "Sc2TaRu3", "space_group": "P4/mmm", "property": "Bader charges", "method": {"name": "r²SCAN, with Bader's analysis of the density", "program": "our DFT code", "known_error": "In our tests on over 100 crystals, our DFT code's and VASP's mean charges of an element differed by 0.01 e in the median, and by about 0.3 e at most, in perchlorates, where our DFT code's match a calculation with all the electrons."}, "notes": ["Sites are numbered by element in the order of the structure's list, and are given only where an element's atoms differ by 0.05 e or more.", "A Bader charge is not an oxidation state: in a salt it's usually smaller, and in an alloy it also counts how the atoms share the space.", "Our own script averages the atoms' charges, and gives any maximum of the density on a bond between two like atoms of a non-metal or metalloid to those atoms.", "Electrons between the atoms, as in an electride, count as an atom's unless the density has a maximum there.", "The values leave out spin–orbit coupling."], "values": {"mean_charges_e": {"Sc": 1.5, "Ta": 1.31, "Ru": -1.44}, "charges_of_unlike_sites_e": {"Ru1": -1.6, "Ru2": -1.36}, "mean_basin_volumes_Å3": {"Sc": 10.0, "Ta": 13.2, "Ru": 21.2}}, "structure": {"cell": {"a": 3.17, "c": 9.624}, "sites": [["Sc", "2g", 0, 0, 0.3371], ["Ta", "1a", 0, 0, 0], ["Ru", "1d", 0.5, 0.5, 0.5], ["Ru", "2h", 0.5, 0.5, 0.1561]], "relaxed_in": "r²SCAN", "starting_structure": "a calculated one from the Open Quantum Materials Database"}, "ground_state": {"method": "r²SCAN", "program": "our DFT code", "energy_above_hull_meV_per_atom": 20, "magnetic_order": "none"}, "notes_on_the_results": {"notes": ["The remaining notes are on the crystal's structure and ground state.", "The crystal lies 20 meV per atom above another structure of this formula, one built by analogy with a form of Sc₂VRu₃, in space group Cmmm."]}, "run_times": {"this_property": ["Our DFT code, r²SCAN single point with Bader charges (6 atoms, 968 k-points): 24 s on 4 vCPUs (Intel Xeon)."]}}